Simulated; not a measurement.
{"formula": "Ac2HgO2", "space_group": "I4/mmm", "property": "plasma frequency and Fermi velocity", "method": {"name": "r²SCAN+rVV10", "program": "The DFT code and BoltzTraP2 26.3.1", "known_error": "In our tests on 28 metals, its plasma frequencies missed the measured ones by 13% in the median and were mostly too high, most of all in the magnets Fe and FeSn, at 1.7 and 2.6 times the measured."}, "notes": ["BoltzTraP2 interpolated the bands from 387 irreducible k-points. The sums over the Fermi surface are at 300 K, without spin–orbit coupling. The plasma frequency is Drude's, unscreened. All electrons are taken to have one mean free path λ, which isn't calculated. Correlations that make electrons heavier are left out."], "structure": {"cell": {"a": 4.268, "c": 13.41}, "sites": [["Hg", "2a", 0, 0, 0], ["Ac", "4e", 0, 0, 0.3433], ["O", "4d", 0, 0.5, 0.25]], "relaxed_in": "r²SCAN+rVV10", "starting_structure": "a calculated one from the Alexandria database"}, "values": {"plasma_frequency_eV": 3.42, "rms_fermi_velocity_1e5_m_per_s": 4.75, "resistivity_times_mean_free_path_1e-16_ohm_m2": 24.0, "lowest_plasma_frequency_eV": 2.16, "highest_plasma_frequency_eV": 3.9, "resistivity_times_mean_free_path_along_best_axis_1e-16_ohm_m2": 19.0, "resistivity_times_mean_free_path_along_worst_axis_1e-16_ohm_m2": 51.2}, "ground_state": {"method": "r²SCAN+rVV10", "program": "dft", "energy_above_hull_meV_per_atom": 0, "magnetic_order": "none"}, "notes_on_the_results": {"notes": ["The plasma frequency is 3.90 eV in the ab plane and 2.16 along c, with a root mean square of 3.42. On their own k-mesh, these sums have 0.48 states per eV and atom at the Fermi level.", "The resistivity times λ is 19.0 × 10⁻¹⁶ Ω m² in the ab plane and 51.2 along c, with a harmonic mean of 24.0.", "The remaining notes are on the crystal's structure and ground state.", "Spin–orbit coupling takes the ground state's density of states at the Fermi level from 0.47 to 0.35 per eV per atom."]}, "run_times": {"this_property": ["r²SCAN+rVV10 single point with band energies, 2 runs (5 atoms, 400 k-points): 10 s (bands at 65 k-points) and 14 s (bands at 161 k-points) on 4 vCPUs (AMD EPYC).", "r²SCAN+rVV10 single point with band energies, 3 runs (5 atoms, 400 k-points): from 6 s (bands at 320 k-points) to 43 s (bands at 387 k-points) on 16 vCPUs, summing to 56 s.", "BoltzTraP2, band interpolation and Boltzmann transport, 3 runs (5 atoms, 3 bands): from 5 s (65 irreducible k-points) to 5 s (387 irreducible k-points) on 4 vCPUs (AMD EPYC), summing to 15 s.", "Together these used 18 vCPU-minutes."]}}